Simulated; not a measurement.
{"formula": "Y3TcO7", "space_group": "C222_1", "property": "relaxed structure and formation energy", "method": {"name": "r²SCAN", "program": "dft", "known_error": "On oxides and halides in our tests, it missed measured formation enthalpies by 0.07 eV per atom and volumes by 1% on average. Its competing phases and elements may have used any of our builds. Put on one zero, their energies agreed within 0.13 meV per atom in nine of ten, but about one magnetic run in fifty ended in another state."}, "notes": ["The hull is built from a list of measured and predicted phases of these elements, in the same method. Most of those were relaxed by a learned potential and then loosely by DFT, which in a few left the potential's cell as it was.", "In our tests the cohesive energies of 22 transition metals missed by 0.4 eV per atom on average, and a compound carries its elements' errors in proportion.", "The density takes Tc's mass number as 98.", "A label such as Y1 counts that element's sites, in the structure's order.", "The formation energy is relative to hcp Y (ferromagnetic in r²SCAN, unlike the real metal; the moments lower that metal by about 40 meV per Y atom), hcp Tc and O₂ molecules.", "Our list of phases has no other structure of this formula, so none was compared.", "Technetium has no stable isotope, so this crystal is radioactive.", "r²SCAN can choose the wrong magnetic order, or give one to a crystal that really has none."], "caution": "Some of these results are doubtful; see the notes after them.", "structure": {"cell": {"a": 7.49, "b": 10.434, "c": 7.386}, "sites": [["Y", "4a", 0.0427, 0, 0], ["Y", "8c", 0.2312, 0.269, 0.7583], ["Tc", "4a", 0.503, 0, 0], ["O", "4b", 0, 0.1297, 0.25], ["O", "4b", 0, 0.5714, 0.25], ["O", "4b", 0, 0.8624, 0.25], ["O", "8c", 0.1706, 0.3704, 0.0412], ["O", "8c", 0.2034, 0.3776, 0.4766]], "relaxed_in": "r²SCAN", "before_relaxation": {"source": "a calculated one from the Alexandria database", "space_group": "C222_1", "cell": {"a": 7.579, "b": 10.534, "c": 7.435}, "sites": [["Y", "4a", 0.0415, 0, 0], ["Y", "8c", 0.2317, 0.2689, 0.7581], ["Tc", "4a", 0.5023, 0, 0], ["O", "4b", 0, 0.1297, 0.25], ["O", "4b", 0, 0.5704, 0.25], ["O", "4b", 0, 0.8618, 0.25], ["O", "8c", 0.1752, 0.3714, 0.0408], ["O", "8c", 0.2035, 0.3773, 0.4763]]}}, "values": {"formation_energy_eV_per_atom": -3.194, "energy_above_hull_meV_per_atom": 12, "cohesive_energy_eV_per_atom": 6.69, "band_gap_eV": 0.59, "gap_is_direct": false, "least_direct_gap_eV": 0.61, "density_g_per_cm3": 5.48, "volume_Å3_per_atom": 13.12, "magnetic_order": "antiferromagnetic", "kind_of_order_is_decided_in_this_method": true, "net_moment_μB_per_formula_unit": 0.0, "dimensions_of_bonding": 3, "is_polar": false, "nearest_neighbours_Å": {"Tc–O": 1.87, "Y–O": 2.21}, "neighbours": {"Y1": "8 O (6 at 2.30 to 2.36 and 2 at 3.11 Å) [distorted YO₈ cube]", "Y2": "7 O at 2.21 to 2.40 Å", "Tc": "6 O (2 at 1.87, 2 at 1.99 and 2 at 2.01 Å) [TcO₆ octahedron, angles 80 to 99°]", "O1 and O3": "4 Y at 2.21 to 2.36 Å", "O2": "2 Tc at 1.99 Å (136° apart) and 2 Y at 2.40 Å", "O4": "1 Tc at 1.87 Å and 3 Y (1 at 2.29, 1 at 2.39 and 1 at 3.11 Å)", "O5": "1 Tc at 2.01 Å and 3 Y (1 at 2.28, 1 at 2.30 and 1 at 2.38 Å)"}, "shortest_distances_of_other_pairs_Å": {"Y–Tc": 3.45, "Y–Y": 3.47, "Tc–Tc": 3.69}, "lowest_mixture_of_other_formulas": [{"formula": "Y5Tc2O12", "space_group": "C2/m", "share_of_atoms": 0.576, "formation_energy_eV_per_atom": -3.177, "structure_is_from": "OQMD"}, {"formula": "Y2TcO6", "space_group": "C2/c", "share_of_atoms": 0.273, "formation_energy_eV_per_atom": -2.897, "structure_is_by_analogy": true}, {"formula": "Y2O3", "space_group": "Ia-3", "share_of_atoms": 0.151, "formation_energy_eV_per_atom": -3.871, "structure_is_from": "the Materials Project"}], "energy_above_that_mixture_meV_per_atom": 12}, "notes_on_the_results": {"notes": ["DFT reaches this structure both by itself and after a learned potential has taken the relaxation's first steps. No distortion of lower symmetry was looked for, except any that an order of spins or orbitals brings, so the crystal may be unstable against one.", "Through its 8 O, Y1 shares edges with 10 Y and 2 Tc. Through its 7 O, Y2 shares edges with 7 Y and 2 Tc, and corners with 1 Y and 2 Tc. Through its 6 O, Tc shares edges with 6 Y, and corners with 4 Y and 2 Tc (Tc–O–Tc 136°).", "The band gap is indirect, from the zone-boundary point k = (0, 0, 0.5) to Γ. The least direct gap lies at the zone-boundary point k = (0, 0, 0.5). Here k is in the reciprocal axes of the conventional cell.", "Without a U, the gap in r²SCAN of a compound with moments on an open d shell can be several times too narrow."]}, "run_times": {"relaxation_and_ground_state": ["The learned potential PET-MAD, first guess at the structure, which DFT may not use (22 atoms): 13 s on 4 vCPUs (Intel Xeon).", "r²SCAN single point, 3 runs (22 atoms): from 33 s (36 k-points, spin-polarised) to 38 s (5×5×5 k-mesh, light settings) on 4 vCPUs (Intel Xeon), summing to 1.8 min.", "r²SCAN single point, 15 runs (spin-polarised): from 14 s (22 atoms, 5×5×5 k-mesh, light settings) to 91 s (88 atoms, 32 k-points, light settings) on 16 vCPUs (Intel Xeon), summing to 11 min.", "r²SCAN relaxation, 3 runs (22 atoms, spin-polarised): from 27 s (60 k-points, 6 steps) to 86 s (128 k-points, 11 steps) on 16 vCPUs (Intel Xeon), summing to 2.6 min.", "r²SCAN single point with band energies, 2 runs (22 atoms, 128 k-points, spin-polarised): 61 s (bands at 144 k-points) and 65 s (bands at 23 k-points) on 16 vCPUs (Intel Xeon).", "Together these used 4.3 vCPU-hours."]}}